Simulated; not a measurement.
{"series": "exchange with a surface group, as the reaction changes (crystal: Si; face: (001)-2×1; cover of the other sites: Cl; a guest atom: with one Ge atom just under the site; at a surface Si atom)", "what_changes": "the reaction", "about": "These values are gathered from the members' own records, and the series may have further members that aren't given here. A pair of members is compared in the methods that have both. The methods disagree on it if two put it in opposite orders, each by more than any stated margin, and it's otherwise too close to tell if one is within that margin. Signs are counted likewise. A percentage is null where the mean size is within the margin. Agreement between methods doesn't show that they're right.", "quantities": [{"quantity": "the barrier from the lowest earlier minimum on the surface to the saddle, in eV", "methods_and_checks": ["Plane-wave PAW DFT on slabs in the DFT code, with no zero-point terms. A learned potential proposed the structures, r²SCAN+rVV10 converged them, and any other method is a single point on those. This sort of step hasn't been checked against measurements. Where 17 of our saddles' energies from the gas were set against experiments, mostly for small molecules on silicon and metals, r²SCAN+rVV10 was off by 0.38 eV on average (70% of their mean size), and too low in 16. On the same structures the error was 0.30 eV (55%) in rev-vdW-DF2, 0.28 eV (51%) in RPBE. RPBE has no dispersion term, so can put a state that dispersion binds, as it does a large adsorbed molecule, far too high. The methods' agreement is therefore also counted without it. A value “on a cluster” is a hybrid's on the slab, corrected to the named method on a cluster that is cut from it, and so isn't independent of that hybrid's."], "members": [{"member": "GeH₄(g) + Cl* → H* + GeH₃Cl(g)", "r²SCAN+rVV10": 1.64, "CCSD(T) on a cluster": 1.79, "HSE06-D3(BJ)": 1.59, "rev-vdW-DF2": 1.52, "RPBE": 2.08, "ωB97M-V": 1.69}, {"member": "H₂(g) + Cl* → H* + HCl(g)", "r²SCAN+rVV10": 2.01, "CCSD(T) on a cluster": 2.19, "HSE06-D3(BJ)": 2.01, "rev-vdW-DF2": 1.97, "RPBE": 2.36, "ωB97M-V": 2.11}, {"member": "SiH₄(g) + Cl* → H* + SiH₃Cl(g)", "note": "Its own record lists a doubt.", "r²SCAN+rVV10": 1.58, "CCSD(T) on a cluster": 1.74, "HSE06-D3(BJ)": 1.55, "rev-vdW-DF2": 1.51, "RPBE": 2.06, "ωB97M-V": 1.67}], "agreement": {"margin": 0.03, "all methods but CCSD(T) on a cluster and RPBE": {"on_each_member's_sign": {"agree": 3, "disagree": 0}, "on_each_pair's_order": {"agree": 2, "disagree": 0, "too_close_to_tell": 1}}, "all methods": {"on_each_member's_sign": {"agree": 3, "disagree": 0}, "on_each_pair's_order": {"agree": 2, "disagree": 0, "too_close_to_tell": 1}}, "HSE06-D3(BJ) against r²SCAN+rVV10": {"on_each_member's_sign": {"agree": 3, "disagree": 0}, "on_each_pair's_order": {"agree": 3, "disagree": 0}, "mean_difference": -0.0267, "mean_absolute_difference_as_percent_of_the_mean_size": 1.5, "mean_absolute_difference_in_changes_between_members_as_percent_of_their_mean_size": 11.6}, "rev-vdW-DF2 against r²SCAN+rVV10": {"on_each_member's_sign": {"agree": 3, "disagree": 0}, "on_each_pair's_order": {"agree": 2, "disagree": 0, "too_close_to_tell": 1}, "mean_difference": -0.0767, "mean_absolute_difference_as_percent_of_the_mean_size": 4.4, "mean_absolute_difference_in_changes_between_members_as_percent_of_their_mean_size": 18.6}, "ωB97M-V against r²SCAN+rVV10": {"on_each_member's_sign": {"agree": 3, "disagree": 0}, "on_each_pair's_order": {"agree": 2, "disagree": 0, "too_close_to_tell": 1}, "mean_difference": 0.08, "mean_absolute_difference_as_percent_of_the_mean_size": 4.6, "mean_absolute_difference_in_changes_between_members_as_percent_of_their_mean_size": 11.6}, "CCSD(T) on a cluster against r²SCAN+rVV10": {"on_each_member's_sign": {"agree": 3, "disagree": 0}, "on_each_pair's_order": {"agree": 3, "disagree": 0}, "mean_difference": 0.163, "mean_absolute_difference_as_percent_of_the_mean_size": 9.4, "mean_absolute_difference_in_changes_between_members_as_percent_of_their_mean_size": 7.0}, "RPBE against r²SCAN+rVV10": {"on_each_member's_sign": {"agree": 3, "disagree": 0}, "on_each_pair's_order": {"agree": 2, "disagree": 0, "too_close_to_tell": 1}, "mean_difference": 0.423, "mean_absolute_difference_as_percent_of_the_mean_size": 24.3, "mean_absolute_difference_in_changes_between_members_as_percent_of_their_mean_size": 30.2}}}, {"quantity": "the largest rise on the whole way from the reactants to the products, any desorption included, in eV", "methods_and_checks": ["Plane-wave PAW DFT on slabs in the DFT code, with no zero-point terms. A learned potential proposed the structures, r²SCAN+rVV10 converged them, and any other method is a single point on those. This sort of step hasn't been checked against measurements. Where 17 of our saddles' energies from the gas were set against experiments, mostly for small molecules on silicon and metals, r²SCAN+rVV10 was off by 0.38 eV on average (70% of their mean size), and too low in 16. On the same structures the error was 0.30 eV (55%) in rev-vdW-DF2, 0.28 eV (51%) in RPBE. RPBE has no dispersion term, so can put a state that dispersion binds, as it does a large adsorbed molecule, far too high. The methods' agreement is therefore also counted without it. A value “on a cluster” is a hybrid's on the slab, corrected to the named method on a cluster that is cut from it, and so isn't independent of that hybrid's."], "members": [{"member": "GeH₄(g) + Cl* → H* + GeH₃Cl(g)", "r²SCAN+rVV10": 1.64, "CCSD(T) on a cluster": 1.79, "HSE06-D3(BJ)": 1.59, "rev-vdW-DF2": 1.52, "RPBE": 2.2, "ωB97M-V": 1.69}, {"member": "H₂(g) + Cl* → H* + HCl(g)", "r²SCAN+rVV10": 2.01, "CCSD(T) on a cluster": 2.19, "HSE06-D3(BJ)": 2.01, "rev-vdW-DF2": 1.97, "RPBE": 2.36, "ωB97M-V": 2.11}, {"member": "SiH₄(g) + Cl* → H* + SiH₃Cl(g)", "note": "Its own record lists a doubt.", "r²SCAN+rVV10": 1.58, "CCSD(T) on a cluster": 1.74, "HSE06-D3(BJ)": 1.55, "rev-vdW-DF2": 1.51, "RPBE": 2.14, "ωB97M-V": 1.67}], "agreement": {"margin": 0.03, "all methods but CCSD(T) on a cluster and RPBE": {"on_each_member's_sign": {"agree": 3, "disagree": 0}, "on_each_pair's_order": {"agree": 2, "disagree": 0, "too_close_to_tell": 1}}, "all methods": {"on_each_member's_sign": {"agree": 3, "disagree": 0}, "on_each_pair's_order": {"agree": 2, "disagree": 0, "too_close_to_tell": 1}}, "HSE06-D3(BJ) against r²SCAN+rVV10": {"on_each_member's_sign": {"agree": 3, "disagree": 0}, "on_each_pair's_order": {"agree": 3, "disagree": 0}, "mean_difference": -0.0267, "mean_absolute_difference_as_percent_of_the_mean_size": 1.5, "mean_absolute_difference_in_changes_between_members_as_percent_of_their_mean_size": 11.6}, "rev-vdW-DF2 against r²SCAN+rVV10": {"on_each_member's_sign": {"agree": 3, "disagree": 0}, "on_each_pair's_order": {"agree": 2, "disagree": 0, "too_close_to_tell": 1}, "mean_difference": -0.0767, "mean_absolute_difference_as_percent_of_the_mean_size": 4.4, "mean_absolute_difference_in_changes_between_members_as_percent_of_their_mean_size": 18.6}, "ωB97M-V against r²SCAN+rVV10": {"on_each_member's_sign": {"agree": 3, "disagree": 0}, "on_each_pair's_order": {"agree": 2, "disagree": 0, "too_close_to_tell": 1}, "mean_difference": 0.08, "mean_absolute_difference_as_percent_of_the_mean_size": 4.6, "mean_absolute_difference_in_changes_between_members_as_percent_of_their_mean_size": 11.6}, "CCSD(T) on a cluster against r²SCAN+rVV10": {"on_each_member's_sign": {"agree": 3, "disagree": 0}, "on_each_pair's_order": {"agree": 3, "disagree": 0}, "mean_difference": 0.163, "mean_absolute_difference_as_percent_of_the_mean_size": 9.4, "mean_absolute_difference_in_changes_between_members_as_percent_of_their_mean_size": 7.0}, "RPBE against r²SCAN+rVV10": {"on_each_member's_sign": {"agree": 3, "disagree": 0}, "on_each_pair's_order": {"agree": 3, "disagree": 0}, "mean_difference": 0.49, "mean_absolute_difference_as_percent_of_the_mean_size": 28.1, "mean_absolute_difference_in_changes_between_members_as_percent_of_their_mean_size": 48.8}}}, {"quantity": "the saddle's energy from the gas, in eV", "methods_and_checks": ["Plane-wave PAW DFT on slabs in the DFT code, with no zero-point terms. A learned potential proposed the structures, r²SCAN+rVV10 converged them, and any other method is a single point on those. This sort of step hasn't been checked against measurements. Where 17 of our saddles' energies from the gas were set against experiments, mostly for small molecules on silicon and metals, r²SCAN+rVV10 was off by 0.38 eV on average (70% of their mean size), and too low in 16. On the same structures the error was 0.30 eV (55%) in rev-vdW-DF2, 0.28 eV (51%) in RPBE. RPBE has no dispersion term, so can put a state that dispersion binds, as it does a large adsorbed molecule, far too high. The methods' agreement is therefore also counted without it. A value “on a cluster” is a hybrid's on the slab, corrected to the named method on a cluster that is cut from it, and so isn't independent of that hybrid's."], "members": [{"member": "GeH₄(g) + Cl* → H* + GeH₃Cl(g)", "r²SCAN+rVV10": 1.53, "CCSD(T) on a cluster": 1.65, "HSE06-D3(BJ)": 1.43, "rev-vdW-DF2": 1.41, "RPBE": 2.2, "ωB97M-V": 1.56}, {"member": "H₂(g) + Cl* → H* + HCl(g)", "r²SCAN+rVV10": 1.98, "CCSD(T) on a cluster": 2.16, "HSE06-D3(BJ)": 1.96, "rev-vdW-DF2": 1.93, "RPBE": 2.36, "ωB97M-V": 2.07}, {"member": "SiH₄(g) + Cl* → H* + SiH₃Cl(g)", "note": "Its own record lists a doubt.", "r²SCAN+rVV10": 1.45, "CCSD(T) on a cluster": 1.59, "HSE06-D3(BJ)": 1.37, "rev-vdW-DF2": 1.38, "RPBE": 2.14, "ωB97M-V": 1.52}], "agreement": {"margin": 0.03, "all methods but CCSD(T) on a cluster and RPBE": {"on_each_member's_sign": {"agree": 3, "disagree": 0}, "on_each_pair's_order": {"agree": 2, "disagree": 0, "too_close_to_tell": 1}}, "all methods": {"on_each_member's_sign": {"agree": 3, "disagree": 0}, "on_each_pair's_order": {"agree": 2, "disagree": 0, "too_close_to_tell": 1}}, "HSE06-D3(BJ) against r²SCAN+rVV10": {"on_each_member's_sign": {"agree": 3, "disagree": 0}, "on_each_pair's_order": {"agree": 3, "disagree": 0}, "mean_difference": -0.0667, "mean_absolute_difference_as_percent_of_the_mean_size": 4.0, "mean_absolute_difference_in_changes_between_members_as_percent_of_their_mean_size": 15.1}, "rev-vdW-DF2 against r²SCAN+rVV10": {"on_each_member's_sign": {"agree": 3, "disagree": 0}, "on_each_pair's_order": {"agree": 2, "disagree": 0, "too_close_to_tell": 1}, "mean_difference": -0.08, "mean_absolute_difference_as_percent_of_the_mean_size": 4.8, "mean_absolute_difference_in_changes_between_members_as_percent_of_their_mean_size": 13.2}, "ωB97M-V against r²SCAN+rVV10": {"on_each_member's_sign": {"agree": 3, "disagree": 0}, "on_each_pair's_order": {"agree": 3, "disagree": 0}, "mean_difference": 0.0633, "mean_absolute_difference_as_percent_of_the_mean_size": 3.8, "mean_absolute_difference_in_changes_between_members_as_percent_of_their_mean_size": 11.3}, "CCSD(T) on a cluster against r²SCAN+rVV10": {"on_each_member's_sign": {"agree": 3, "disagree": 0}, "on_each_pair's_order": {"agree": 3, "disagree": 0}, "mean_difference": 0.147, "mean_absolute_difference_as_percent_of_the_mean_size": 8.9, "mean_absolute_difference_in_changes_between_members_as_percent_of_their_mean_size": 11.3}, "RPBE against r²SCAN+rVV10": {"on_each_member's_sign": {"agree": 3, "disagree": 0}, "on_each_pair's_order": {"agree": 3, "disagree": 0}, "mean_difference": 0.58, "mean_absolute_difference_as_percent_of_the_mean_size": 35.1, "mean_absolute_difference_in_changes_between_members_as_percent_of_their_mean_size": 58.5}}}, {"quantity": "the adsorption energy, in eV", "methods_and_checks": ["Plane-wave PAW DFT on slabs in the DFT code, with no zero-point terms. A learned potential proposed the structures, r²SCAN+rVV10 converged them, and any other method is a single point on those. This sort of step hasn't been checked against measurements. Where 17 of our saddles' energies from the gas were set against experiments, mostly for small molecules on silicon and metals, r²SCAN+rVV10 was off by 0.38 eV on average (70% of their mean size), and too low in 16. On the same structures the error was 0.30 eV (55%) in rev-vdW-DF2, 0.28 eV (51%) in RPBE. RPBE has no dispersion term, so can put a state that dispersion binds, as it does a large adsorbed molecule, far too high. The methods' agreement is therefore also counted without it. A value “on a cluster” is a hybrid's on the slab, corrected to the named method on a cluster that is cut from it, and so isn't independent of that hybrid's."], "members": [{"member": "GeH₄(g) + Cl* → H* + GeH₃Cl(g)", "r²SCAN+rVV10": -0.11, "CCSD(T) on a cluster": -0.14, "HSE06-D3(BJ)": -0.17, "rev-vdW-DF2": -0.11, "RPBE": 0.12, "ωB97M-V": -0.14}, {"member": "H₂(g) + Cl* → H* + HCl(g)", "r²SCAN+rVV10": -0.03, "CCSD(T) on a cluster": -0.04, "HSE06-D3(BJ)": -0.05, "rev-vdW-DF2": -0.04, "RPBE": 0.01, "ωB97M-V": -0.04}, {"member": "SiH₄(g) + Cl* → H* + SiH₃Cl(g)", "note": "Its own record lists a doubt.", "r²SCAN+rVV10": -0.13, "CCSD(T) on a cluster": -0.15, "HSE06-D3(BJ)": -0.18, "rev-vdW-DF2": -0.13, "RPBE": 0.08, "ωB97M-V": -0.15}], "agreement": {"margin": 0.03, "all methods but CCSD(T) on a cluster and RPBE": {"on_each_member's_sign": {"agree": 2, "disagree": 0, "too_close_to_tell": 1}, "on_each_pair's_order": {"agree": 2, "disagree": 0, "too_close_to_tell": 1}}, "all methods": {"on_each_member's_sign": {"agree": 0, "disagree": 2, "too_close_to_tell": 1}, "on_each_pair's_order": {"agree": 0, "disagree": 2, "too_close_to_tell": 1}}, "HSE06-D3(BJ) against r²SCAN+rVV10": {"on_each_member's_sign": {"agree": 2, "disagree": 0, "too_close_to_tell": 1}, "on_each_pair's_order": {"agree": 2, "disagree": 0, "too_close_to_tell": 1}, "mean_difference": -0.0433, "mean_absolute_difference_as_percent_of_the_mean_size": 48.1, "mean_absolute_difference_in_changes_between_members_as_percent_of_their_mean_size": 40.0}, "rev-vdW-DF2 against r²SCAN+rVV10": {"on_each_member's_sign": {"agree": 2, "disagree": 0, "too_close_to_tell": 1}, "on_each_pair's_order": {"agree": 2, "disagree": 0, "too_close_to_tell": 1}, "mean_difference": -0.00333, "mean_absolute_difference_as_percent_of_the_mean_size": 3.7, "mean_absolute_difference_in_changes_between_members_as_percent_of_their_mean_size": 10.0}, "ωB97M-V against r²SCAN+rVV10": {"on_each_member's_sign": {"agree": 2, "disagree": 0, "too_close_to_tell": 1}, "on_each_pair's_order": {"agree": 2, "disagree": 0, "too_close_to_tell": 1}, "mean_difference": -0.02, "mean_absolute_difference_as_percent_of_the_mean_size": 22.2, "mean_absolute_difference_in_changes_between_members_as_percent_of_their_mean_size": 20.0}, "CCSD(T) on a cluster against r²SCAN+rVV10": {"on_each_member's_sign": {"agree": 2, "disagree": 0, "too_close_to_tell": 1}, "on_each_pair's_order": {"agree": 2, "disagree": 0, "too_close_to_tell": 1}, "mean_difference": -0.02, "mean_absolute_difference_as_percent_of_the_mean_size": 22.2, "mean_absolute_difference_in_changes_between_members_as_percent_of_their_mean_size": 20.0}, "RPBE against r²SCAN+rVV10": {"on_each_member's_sign": {"agree": 0, "disagree": 2, "too_close_to_tell": 1}, "on_each_pair's_order": {"agree": 0, "disagree": 2, "too_close_to_tell": 1}, "mean_difference": 0.16, "mean_absolute_difference_as_percent_of_the_mean_size": 177.8, "mean_absolute_difference_in_changes_between_members_as_percent_of_their_mean_size": 190.0}}}, {"quantity": "the reaction energy, in eV", "methods_and_checks": ["Plane-wave PAW DFT on slabs in the DFT code, with no zero-point terms. A learned potential proposed the structures, r²SCAN+rVV10 converged them, and any other method is a single point on those. This sort of step hasn't been checked against measurements. Where 17 of our saddles' energies from the gas were set against experiments, mostly for small molecules on silicon and metals, r²SCAN+rVV10 was off by 0.38 eV on average (70% of their mean size), and too low in 16. On the same structures the error was 0.30 eV (55%) in rev-vdW-DF2, 0.28 eV (51%) in RPBE. RPBE has no dispersion term, so can put a state that dispersion binds, as it does a large adsorbed molecule, far too high. The methods' agreement is therefore also counted without it. A value “on a cluster” is a hybrid's on the slab, corrected to the named method on a cluster that is cut from it, and so isn't independent of that hybrid's."], "members": [{"member": "GeH₄(g) + Cl* → H* + GeH₃Cl(g)", "r²SCAN+rVV10": 0.26, "CCSD(T) on a cluster": 0.25, "HSE06-D3(BJ)": 0.28, "rev-vdW-DF2": 0.25, "RPBE": 0.05, "ωB97M-V": 0.25}, {"member": "H₂(g) + Cl* → H* + HCl(g)", "r²SCAN+rVV10": 0.79, "CCSD(T) on a cluster": 0.71, "HSE06-D3(BJ)": 0.76, "rev-vdW-DF2": 0.78, "RPBE": 0.51, "ωB97M-V": 0.73}, {"member": "SiH₄(g) + Cl* → H* + SiH₃Cl(g)", "note": "Its own record lists a doubt.", "r²SCAN+rVV10": 0.0, "CCSD(T) on a cluster": -0.02, "HSE06-D3(BJ)": 0.04, "rev-vdW-DF2": 0.02, "RPBE": -0.17, "ωB97M-V": -0.01}], "agreement": {"margin": 0.03, "all methods but CCSD(T) on a cluster and RPBE": {"on_each_member's_sign": {"agree": 2, "disagree": 0, "too_close_to_tell": 1}, "on_each_pair's_order": {"agree": 3, "disagree": 0}}, "all methods": {"on_each_member's_sign": {"agree": 2, "disagree": 1}, "on_each_pair's_order": {"agree": 3, "disagree": 0}}, "HSE06-D3(BJ) against r²SCAN+rVV10": {"on_each_member's_sign": {"agree": 2, "disagree": 0, "too_close_to_tell": 1}, "on_each_pair's_order": {"agree": 3, "disagree": 0}, "mean_difference": 0.01, "mean_absolute_difference_as_percent_of_the_mean_size": 8.6, "mean_absolute_difference_in_changes_between_members_as_percent_of_their_mean_size": 8.9}, "rev-vdW-DF2 against r²SCAN+rVV10": {"on_each_member's_sign": {"agree": 2, "disagree": 0, "too_close_to_tell": 1}, "on_each_pair's_order": {"agree": 3, "disagree": 0}, "mean_difference": 0.0, "mean_absolute_difference_as_percent_of_the_mean_size": 3.8, "mean_absolute_difference_in_changes_between_members_as_percent_of_their_mean_size": 3.8}, "ωB97M-V against r²SCAN+rVV10": {"on_each_member's_sign": {"agree": 2, "disagree": 0, "too_close_to_tell": 1}, "on_each_pair's_order": {"agree": 3, "disagree": 0}, "mean_difference": -0.0267, "mean_absolute_difference_as_percent_of_the_mean_size": 7.6, "mean_absolute_difference_in_changes_between_members_as_percent_of_their_mean_size": 6.3}, "CCSD(T) on a cluster against r²SCAN+rVV10": {"on_each_member's_sign": {"agree": 2, "disagree": 0, "too_close_to_tell": 1}, "on_each_pair's_order": {"agree": 3, "disagree": 0}, "mean_difference": -0.0367, "mean_absolute_difference_as_percent_of_the_mean_size": 10.5, "mean_absolute_difference_in_changes_between_members_as_percent_of_their_mean_size": 8.9}, "RPBE against r²SCAN+rVV10": {"on_each_member's_sign": {"agree": 2, "disagree": 0, "too_close_to_tell": 1}, "on_each_pair's_order": {"agree": 3, "disagree": 0}, "mean_difference": -0.22, "mean_absolute_difference_as_percent_of_the_mean_size": 62.9, "mean_absolute_difference_in_changes_between_members_as_percent_of_their_mean_size": 13.9}}}]}